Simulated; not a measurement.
{"title": "GeF₂ leaving (*Ge)₂(*SiF)GeF, with its neighbour's F, on bare Si₀.₅Ge₀.₅(100), with buckled dimers (p(2×2)) (after 1 F₂)", "sort": "elimination of a divalent product", "process": "chemical etching, by neutral molecules or atoms in a vacuum, with no ions, light or solvent", "equation": "(*Ge)₂(*SiF)GeF → the surface without it + GeF₂(g)", "notation": "A star marks an atom that is bound to the rest of the solid, a dot a dangling bond, and (g) one molecule or atom in the gas.", "surface": "bare Si₀.₅Ge₀.₅(100), with buckled dimers (p(2×2)). The surface had already been through *Ge + *Si + F₂(g) → *Ge–F + *Si–F. Each earlier step gave the lowest such product that a search found, whatever its barrier.", "series": [{"series": "A surface atom takes its neighbour's end group and leaves with two (the earlier steps: 1 × F₂; the group that moves: F)", "what_changes": "the surface and its site", "here": "bare Si₀.₅Ge₀.₅(100), with buckled dimers (p(2×2)); Ge"}, {"series": "A surface atom takes its neighbour's end group and leaves with two (the surface: bare Si₀.₅Ge₀.₅(100), with buckled dimers (p(2×2)); the earlier steps: 1 × X₂; the group that moves: X; the atom: Ge)", "what_changes": "the halogen X", "here": "F"}], "method": {"slab": "The slab was cut from the bulk crystal, with 7 atomic layers and an H-capped back. The lowest 2 layers and their H are held. For this record DFT relaxed all but the 32 held atoms of the slab's 74 (Ge₂₈Si₂₈H₁₆F₂), in a periodic cell of 11.07 by 11.07 Å at 90° (1.22 nm²) that is 25 Å high. The cell's sides and the held atoms' places were set beforehand, with our DFT code, another plane-wave PAW code.", "dft": "Plane-wave PAW DFT in VASP 6.6.1, with a cutoff of 500 eV, a 2×2 mesh of k-points shifted from Γ by 0.5 and 0.5 of a step, Gaussian smearing of 0.01 eV and a dipole correction. Each gas is one molecule in a box, at the same cutoff. The PAW datasets are VASP's F_GW_new, Ge_GW, Ge_d, H_GW and Si, whose projectors are applied in real space on slabs. Of an element's two, the one with the d shell as valence is for its atoms in the bonds that the search named, those that leave, those bound to N, O or F before the step, and a gas's. Structures were converged on r²SCAN+rVV10's own forces, to 0.03 eV/Å unless a doubt says otherwise, by our optimiser, in which a learned potential only chooses the next point. Each energy is then a single point from a fresh start, with its total moment held at a whole number. Where a closed shell on a slab had orbitals that polarise easily, or a narrow gap, a start with opposed moments was tried too, and a triplet if that won, if the gap was narrow or, in r²SCAN+rVV10, if one atom had filled and empty levels close together. A molecule with a small gap was tried at other total moments. Other methods began from r²SCAN+rVV10's moments, and on a slab kept an open shell's total. The lowest state is given, and that search can miss a lower one. The values in HSE06-D3(BJ), rev-vdW-DF2 and RPBE are such single points on r²SCAN+rVV10's structures, and not those methods' own minima or saddles. RPBE has no dispersion term, so can put a state that dispersion binds, as it does a large adsorbed molecule, far too high. Short launches in RPBE start each run, seed its spins, and print the charges of r²SCAN+rVV10's orbitals, which they then hold still. Their energies and forces, of which VASP can warn, aren't used. HSE06's exact exchange is on VASP's coarser grid (PRECFOCK = Fast), which by an estimate puts about 1% of such cases off by 0.02 to 0.05 eV, or over 10% of a small value.", "search": "Paths were searched with the potential PET-MAD (PET-MAD-S 1.6, learned from r²SCAN without spin), with D3(BJ) added. From 3 choices of reacting atoms it relaxed 96 poses with the bonds half made, tried to climb from 6 of them to saddles, and drove the bonds from 10 other starts, and found 9 paths, repeats included. The choices were of these sorts: directly; with the two other neighbours drawn together; with the giver drawn towards the vacancy. 3 of the lowest paths were then tried in DFT. The record gives the lowest, preferring those without side reactions. Each saddle has a negative curvature in DFT, and was followed down on both sides. A lower path, or another reaction altogether, may exist. Beside those counts, a second search from 25 new starts, with another learned potential, offered DFT two further paths. The lowest product was also sought by a second search, from new starts.", "zero_point_terms": "They are harmonic, from the vibrations of 14 atoms at and around the reacting bonds, with all the others held. DFT's are from central differences of 0.03 Å, which soften the turning of an X–H, so that a free H₂'s or HF's reads up to about 200i cm⁻¹. "}, "known_errors": ["Against seven measured activation energies of eliminations from silanes, halodisilanes and germanes in the gas, r²SCAN+rVV10 with zero-point terms was off by 0.18 eV on average (8%), and missed our mark on the changes between like reactions (0.28 eV off, or about 100% of their mean size). On those molecules ωB97M-V (7%) and CCSD(T) (5%) met our marks. Taking SiF₂, SiCl₂, GeCl₂ or GeBr₂ out of a whole dimer on a perfect (100) terrace needed about twice the energy that their measured desorption temperatures imply (2.1 eV or 93% more, for an assumed prefactor of 10¹⁴ per second), which missed our mark, so a real face probably loses them by another route. These checks, and any counts of repeated searches, are from calculations in our DFT code, another code. The quickest 26 of 28 steps that were searched afresh in both codes had the same sort of outcome, though in one a search found only a part of the path. Their r²SCAN+rVV10 barriers and other energies differed by a mean 0.018 eV (under 2%), and by at most 0.05 eV but for two reaction energies (0.13 and 0.28 eV), whose searches probably found different products. The other 2 weren't compared.", "In a random 44 steps with a whole barrier, a harder search from another seed moved that by a mean 0.04 eV (3%), and lowered no highest saddle by over 0.05 eV, but in two it found only a barrier 0.3 or 0.5 eV (5 or 48%) higher. Of eight with a partial or stray path, it lowered one by 1.05 eV (75% of those barriers' mean). Of 11 with no barrier, it gave a saddle in one. ", "Energies are electronic ones, extrapolated to no smearing, with no zero-point, thermal or entropy terms and no spin–orbit coupling. They hold for this slab and coverage, and the slab's size wasn't varied for this case.", "A surface that earlier steps prepared may not be in its lowest form. "], "doubts": ["This takes an atom from a perfect terrace, and leaves its neighbour stranded beside the vacancy. On a real face that neighbour can move away, and atoms at steps and defects can leave first, which weren't calculated.", "The alloy is one random arrangement, with each layer half Ge and every dimer Si–Ge, whereas Ge gathers at a real face.", "Some of these results are doubtful; see the notes after them."], "reacting_bonds": {"mechanism_searched": "The reacting Ge atom takes F from a neighbour to which it's bonded, and parts from all three of its neighbours. It may rest on others before it desorbs.", "site_and_mechanism": "with the giver drawn towards the vacancy", "bonds_to_form": ["Ge52–F74"], "bonds_to_break": ["Si49–F74", "Ge52–Ge44", "Ge52–Ge45", "Ge52–Si49"], "pairs_that_the_search_drew_together": ["Si49–Ge44", "Si49–Ge45"]}, "outcome": "Three saddles were found on the path. The step's largest rise is from the surface before the step to the products apart. The group first moves to another site (Ge44–F73 and Si51–Ge52 formed), so the saddles are those of that move, and not of its leaving.", "values": [{"quantity": "barrier, for a move to another site", "definition": "The energy of saddle 3 less that of the surface before the step. It's the path's largest rise from a minimum to a later saddle.", "eV": {"r²SCAN+rVV10": 3.7, "HSE06-D3(BJ)": 3.96, "rev-vdW-DF2": 3.12, "RPBE": 3.16}, "agreement": "The slab's 3 methods with dispersion span 0.84 eV, or 23% of r²SCAN+rVV10's value.", "zero_point_term_to_add_eV": {"r²SCAN+rVV10": -0.08}}, {"quantity": "reverse barrier, for a move to another site", "definition": "The energy of saddle 1 less that of intermediate 2. It's the largest such rise on the way back from the path's end.", "eV": {"r²SCAN+rVV10": 0.68, "HSE06-D3(BJ)": 0.61, "rev-vdW-DF2": 0.73, "RPBE": 0.66}, "agreement": "The slab's 3 methods with dispersion span 0.12 eV, or 18% of r²SCAN+rVV10's value.", "zero_point_term_to_add_eV": {"r²SCAN+rVV10": -0.02}}, {"quantity": "largest rise", "definition": "Each method's own largest rise from one state to a later one, between the reactants and the products, among the states that it calculated. In r²SCAN+rVV10 it's from the surface before the step to the products apart.", "eV": {"r²SCAN+rVV10": 4.68, "HSE06-D3(BJ)": 4.88, "rev-vdW-DF2": 3.87, "RPBE": 3.37}, "agreement": "The slab's 3 methods with dispersion span 1.01 eV, or 22% of r²SCAN+rVV10's value.", "zero_point_term_to_add_eV": {"r²SCAN+rVV10": -0.11}}, {"quantity": "reaction energy", "definition": "The energy of the products apart less that of the surface before the step. It's negative where the step releases energy. The surface after is the lowest of 2 relaxed forms.", "eV": {"r²SCAN+rVV10": 4.68, "HSE06-D3(BJ)": 4.88, "rev-vdW-DF2": 3.87, "RPBE": 3.37}, "agreement": "The slab's 3 methods with dispersion agree on the sign, and span 1.01 eV, or 22% of r²SCAN+rVV10's value. RPBE, without dispersion, has the same sign as r²SCAN+rVV10.", "zero_point_term_to_add_eV": {"r²SCAN+rVV10": -0.11}}, {"quantity": "reaction energy to the lowest product found", "definition": "The same equation's energy, to the lowest product of a separate search over sites and conformers, which a learned potential proposed and DFT relaxed. No path to that product was calculated. This case's series take this value. Its route or site: with the giver drawn towards the vacancy. In it Ge44 is bonded to Si51, Ge36, Ge39 and Si49; Ge45 is bonded to Si53, Si40 and Si37; Si49 is bonded to Ge41, Si42, Ge44 and Ge36. The lowest product also has Ge36–Si49 formed, which its energy includes.", "eV": {"r²SCAN+rVV10": 4.57, "HSE06-D3(BJ)": 4.78, "rev-vdW-DF2": 3.72, "RPBE": 3.21}, "agreement": "The slab's 3 methods with dispersion agree on the sign, and span 1.06 eV, or 23% of r²SCAN+rVV10's value. RPBE, without dispersion, has the same sign as r²SCAN+rVV10."}, {"quantity": "reaction energy before anything leaves, for a move to another site, with further reactions", "definition": "The energy of the path's end less that of the surface before the step. It isn't that of the equation as written, since other bonds have changed too (in the path's end, Ge44–F73 formed).", "eV": {"r²SCAN+rVV10": 3.52, "HSE06-D3(BJ)": 3.79, "rev-vdW-DF2": 2.98, "RPBE": 3.05}, "agreement": "The slab's 3 methods with dispersion agree on the sign, and span 0.81 eV, or 23% of r²SCAN+rVV10's value. RPBE, without dispersion, has the same sign as r²SCAN+rVV10.", "zero_point_term_to_add_eV": {"r²SCAN+rVV10": -0.07}}, {"quantity": "desorption energy of what leaves, with further reactions", "definition": "The energy of the products apart less that of the path's end. It includes the surface's relaxation afterwards, and no barrier to it was searched for. It isn't that of the equation as written, since other bonds have changed too (in the path's end, Ge44–F73 formed).", "eV": {"r²SCAN+rVV10": 1.16, "HSE06-D3(BJ)": 1.09, "rev-vdW-DF2": 0.89, "RPBE": 0.32}, "agreement": "The slab's 3 methods with dispersion agree on the sign, and span 0.27 eV, or 23% of r²SCAN+rVV10's value. RPBE, without dispersion, has the same sign as r²SCAN+rVV10.", "zero_point_term_to_add_eV": {"r²SCAN+rVV10": -0.04}}], "notes": ["Where two minima follow each other on the path, the saddle between them wasn't located. They can differ in conformation or in bonding.", "No rate is given, since the barrier or the vibrations that were calculated don't support one."], "states": {"about": "All of these are r²SCAN+rVV10's, unless a key names another method. An atom's number is its place in the cell, and a bonded neighbour is any atom within about 1.3 times the sum of the covalent radii, which at a saddle can be a mere contact. Energies count from the surface before the step, with any arriving gas far away. An imaginary wavenumber is from DFT's curvature along a direction that the optimiser's model gave, so its size is roughly a lower limit. An atom's moment is that within its Voronoi cell. A slab's gap and edges are those of the whole thin slab at its k-points, surface states and underside included, so they aren't the material's own. Those points omit Γ, so they can overstate even the slab's gap, and serve only to compare states. Where a molecule has no bound empty level, its LUMO is a state of its box. The dipole is the whole cell's, and is positive where its positive end is on top. Bader's charges are left out where their basins were doubtful, and on a slab with covalent bonds between like atoms, where their signs can mislead. Hirshfeld's are on another scale, and are usually several times smaller. ", "in_order": [{"state": "the surface before the step", "is": "a minimum", "energy_eV": 0.0, "lengths_Å": {"Ge52–F74": 3.34, "Si49–F74": 1.61, "Ge52–Ge44": 2.45, "Ge52–Ge45": 2.46, "Ge52–Si49": 2.47, "Si49–Ge44": 4.0, "Si49–Ge45": 4.01}, "bonded_neighbours_Å": {"Ge44": "Si51 2.36, Ge52 2.45, Ge39 2.46, Ge36 2.51", "Ge45": "Si53 2.38, Si40 2.44, Si37 2.44, Ge52 2.46", "Si49": "F74 1.61, Si42 2.36, Ge41 2.41, Ge52 2.47", "Ge52": "F73 1.76, Ge44 2.45, Ge45 2.46, Si49 2.47", "F74": "Si49 1.61"}, "hirshfeld_charges_e": {"Ge44": -0.02, "Ge45": -0.02, "Si49": 0.19, "Ge52": 0.19, "F74": -0.19}, "gap_eV": {"r²SCAN+rVV10": 0.67, "HSE06-D3(BJ)": 1.04}, "band_edges_from_the_vacuum_eV": {"r²SCAN+rVV10": {"highest_filled": -5.73, "lowest_empty": -5.07}, "HSE06-D3(BJ)": {"highest_filled": -5.9, "lowest_empty": -4.86}}, "dipole_e_Å": -0.5}, {"state": "the path's start", "is": "a minimum", "energy_eV": 0.0, "lengths_Å": {"Ge52–F74": 3.33, "Si49–F74": 1.61, "Ge52–Ge44": 2.45, "Ge52–Ge45": 2.46, "Ge52–Si49": 2.47, "Si49–Ge44": 4.0, "Si49–Ge45": 4.01}}, {"state": "saddle 1", "is": "a saddle", "energy_eV": 1.94, "lengths_Å": {"Ge52–F74": 3.3, "Si49–F74": 1.61, "Ge52–Ge44": 3.54, "Ge52–Ge45": 2.49, "Ge52–Si49": 2.49, "Si49–Ge44": 4.3, "Si49–Ge45": 4.1}, "angles_deg": {"Si49–F74–Ge52": 47, "Ge44–Ge52–F74": 107, "Ge45–Ge52–F74": 132, "Si49–Ge52–F74": 28}, "bonded_neighbours_Å": {"Ge44": "Si51 2.32, Ge36 2.42, Ge39 2.44", "Ge45": "Si53 2.38, Si37 2.43, Si40 2.44, Ge52 2.49", "Si49": "F74 1.61, Si42 2.36, Ge41 2.40, Ge52 2.49", "Ge52": "F73 1.80, Si49 2.49, Ge45 2.49", "F74": "Si49 1.61"}, "hirshfeld_charges_e": {"Ge44": 0.06, "Ge45": -0.03, "Si49": 0.18, "Ge52": 0.2, "F74": -0.2}, "moments_muB": {"cell": 0.0, "Ge52": -0.52, "Si51": 0.31, "Ge44": 0.29, "Si49": -0.11}, "gap_eV": {"r²SCAN+rVV10": 0.46, "HSE06-D3(BJ)": 0.71}, "dipole_e_Å": -0.39}, {"state": "intermediate 1", "is": "a minimum", "energy_eV": 1.65, "lengths_Å": {"Ge52–F74": 3.29, "Si49–F74": 1.61, "Ge52–Ge44": 3.6, "Ge52–Ge45": 2.47, "Ge52–Si49": 2.51, "Si49–Ge44": 4.4, "Si49–Ge45": 4.11}, "other_bonds_since_the_reactants": "Ge44–F73 formed"}, {"state": "intermediate 2", "is": "a minimum", "energy_eV": 1.26, "lengths_Å": {"Ge52–F74": 3.32, "Si49–F74": 1.62, "Ge52–Ge44": 3.68, "Ge52–Ge45": 2.54, "Ge52–Si49": 2.54, "Si49–Ge44": 4.31, "Si49–Ge45": 3.77}, "bonded_neighbours_Å": {"Ge44": "F73 1.90, Si51 2.41, Ge36 2.41, Ge39 2.44", "Ge45": "Si53 2.36, Si37 2.46, Si40 2.46, Ge52 2.54", "Si49": "F74 1.62, Si42 2.36, Ge41 2.43, Ge52 2.54", "Ge52": "F73 2.05, Ge45 2.54, Si49 2.54", "F74": "Si49 1.62"}, "hirshfeld_charges_e": {"Ge44": 0.14, "Ge45": -0.05, "Si49": 0.14, "Ge52": 0.12, "F74": -0.21}, "gap_eV": {"r²SCAN+rVV10": 0.88, "HSE06-D3(BJ)": 1.25}, "dipole_e_Å": -0.38, "other_bonds_since_the_reactants": "Ge44–F73 formed"}, {"state": "saddle 2", "is": "a saddle", "energy_eV": 3.11, "lengths_Å": {"Ge52–F74": 1.96, "Si49–F74": 2.36, "Ge52–Ge44": 3.75, "Ge52–Ge45": 2.68, "Ge52–Si49": 2.45, "Si49–Ge44": 3.94, "Si49–Ge45": 3.5}, "angles_deg": {"Si49–F74–Ge52": 69, "Ge44–Ge52–F74": 139, "Ge45–Ge52–F74": 101, "Si49–Ge52–F74": 63}, "bonded_neighbours_Å": {"Ge44": "F73 1.81, Si51 2.40, Ge36 2.42, Ge39 2.42", "Ge45": "Si53 2.35, Si37 2.47, Si40 2.48, Ge52 2.68", "Si49": "Si42 2.37, Ge41 2.37, Ge52 2.45", "Ge52": "F74 1.96, Si49 2.45, Ge45 2.68", "F74": "Ge52 1.96"}, "hirshfeld_charges_e": {"Ge44": 0.15, "Ge45": -0.04, "Si49": 0.09, "Ge52": 0.18, "F74": -0.25}, "gap_eV": {"r²SCAN+rVV10": 0.87, "HSE06-D3(BJ)": 1.23}, "dipole_e_Å": -0.39, "other_bonds_since_the_reactants": "Ge44–F73 formed, and Ge52–F73 parted"}, {"state": "intermediate 3", "is": "a minimum", "energy_eV": 2.95, "lengths_Å": {"Ge52–F74": 1.84, "Si49–F74": 3.1, "Ge52–Ge44": 3.96, "Ge52–Ge45": 2.68, "Ge52–Si49": 2.56, "Si49–Ge44": 4.0, "Si49–Ge45": 3.47}, "other_bonds_since_the_reactants": "Ge44–F73 formed, and Ge52–F73 parted"}, {"state": "intermediate 4", "is": "a minimum", "energy_eV": 3.24, "lengths_Å": {"Ge52–F74": 1.77, "Si49–F74": 3.37, "Ge52–Ge44": 3.67, "Ge52–Ge45": 3.84, "Ge52–Si49": 2.56, "Si49–Ge44": 3.86, "Si49–Ge45": 3.5}, "other_bonds_since_the_reactants": "Ge36–Si49 and Ge44–F73 formed"}, {"state": "saddle 3", "is": "a saddle", "energy_eV": 3.7, "lengths_Å": {"Ge52–F74": 1.76, "Si49–F74": 5.03, "Ge52–Ge44": 3.14, "Ge52–Ge45": 4.56, "Ge52–Si49": 3.55, "Si49–Ge44": 3.86, "Si49–Ge45": 2.89}, "angles_deg": {"Si49–F74–Ge52": 27, "Ge44–Ge52–F74": 108, "Ge45–Ge52–F74": 104, "Si49–Ge52–F74": 141}, "bonded_neighbours_Å": {"Ge44": "F73 1.95, Si51 2.40, Ge39 2.41, Ge36 2.43", "Ge45": "Si53 2.37, Si37 2.42, Si40 2.57, Si49 2.89", "Si49": "Si42 2.35, Ge41 2.49, Ge45 2.89", "Ge52": "F74 1.76, F73 2.05, Si51 2.59", "F74": "Ge52 1.76"}, "hirshfeld_charges_e": {"Ge44": 0.13, "Ge45": 0.01, "Si49": 0.1, "Ge52": 0.3, "F74": -0.27}, "gap_eV": {"r²SCAN+rVV10": 0.51, "HSE06-D3(BJ)": 0.71}, "dipole_e_Å": -0.42, "other_bonds_since_the_reactants": "Ge44–F73 and Si51–Ge52 formed"}, {"state": "the path's end", "is": "a minimum", "energy_eV": 3.52, "lengths_Å": {"Ge52–F74": 1.79, "Si49–F74": 5.87, "Ge52–Ge44": 3.19, "Ge52–Ge45": 5.16, "Ge52–Si49": 4.75, "Si49–Ge44": 3.89, "Si49–Ge45": 2.76}, "bonded_neighbours_Å": {"Ge44": "F73 1.94, Si51 2.39, Ge36 2.42, Ge39 2.43", "Ge45": "Si53 2.36, Si37 2.43, Si40 2.60, Si49 2.76", "Si49": "Si42 2.30, Si37 2.74, Ge41 2.49, Ge45 2.76", "Ge52": "F74 1.79, F73 2.11, Si51 2.57", "F74": "Ge52 1.79"}, "hirshfeld_charges_e": {"Ge44": 0.14, "Ge45": 0.01, "Si49": 0.11, "Ge52": 0.28, "F74": -0.25}, "gap_eV": {"r²SCAN+rVV10": 0.55, "HSE06-D3(BJ)": 0.84}, "dipole_e_Å": -0.27, "other_bonds_since_the_reactants": "Si37–Si49, Ge44–F73 and Si51–Ge52 formed"}, {"state": "the surface after the step", "is": "a minimum", "lengths_Å": {"Si49–Ge44": 3.5, "Si49–Ge45": 2.77}, "bonded_neighbours_Å": {"Ge44": "Si51 2.36, Ge39 2.47, Ge36 2.48", "Ge45": "Si53 2.37, Si37 2.43, Si40 2.61, Si49 2.77", "Si49": "Si42 2.32, Si37 2.77, Ge41 2.46, Ge45 2.77"}, "hirshfeld_charges_e": {"Ge44": -0.06, "Ge45": 0.0, "Si49": 0.1}, "gap_eV": {"r²SCAN+rVV10": 0.43, "HSE06-D3(BJ)": 0.62}, "band_edges_from_the_vacuum_eV": {"r²SCAN+rVV10": {"highest_filled": -5.04, "lowest_empty": -4.62}, "HSE06-D3(BJ)": {"highest_filled": -5.07, "lowest_empty": -4.45}}, "dipole_e_Å": -0.21, "other_bonds_since_the_reactants": "Si37–Si49 formed"}, {"state": "the leaving gas", "is": "a molecule of GeF₂", "lengths_Å": {"Ge52–F74": 1.75}, "bonded_neighbours_Å": {"Ge52": "F73 1.75, F74 1.75", "F74": "Ge52 1.75"}, "hirshfeld_charges_e": {"Ge52": 0.52, "F74": -0.26}, "homo_lumo_gap_eV": {"r²SCAN+rVV10": 4.81, "HSE06-D3(BJ)": 5.7}}]}, "structures": {"about": "Positions in Å of the reacting groups and the atoms that hold them, with the vacuum along +z. The minima and saddles are r²SCAN+rVV10's. The slab is periodic in its plane, so two bonded atoms may be printed a cell apart.", "the path's start": "Ge36 5.52 2.80 12.40; Si37 8.24 5.57 12.36; Ge39 8.36 -0.03 12.63; Si40 11.13 2.76 12.56; Ge41 4.14 4.01 14.02; Si42 7.03 6.91 13.88; Ge44 6.89 1.42 13.97; Ge45 9.68 4.25 13.82; Si49 5.98 5.16 15.08; Si51 4.76 0.69 14.67; Ge52 7.74 3.43 15.09; Si53 10.36 6.36 14.70; F73 8.23 3.03 16.74; F74 5.67 5.56 16.60", "saddle 1": "Ge36 5.54 2.87 12.38; Si37 8.23 5.57 12.37; Ge39 8.39 -0.08 12.62; Si40 11.12 2.73 12.58; Ge41 4.15 3.99 14.03; Si42 7.04 6.94 13.88; Ge44 6.70 1.25 13.76; Ge45 9.64 4.22 13.82; Si49 5.89 5.26 15.09; Si51 4.73 0.61 14.80; Ge52 7.95 3.98 15.63; Si53 10.37 6.34 14.63; F73 7.74 2.25 16.05; F74 5.37 5.84 16.50", "saddle 2": "Ge36 5.64 2.98 12.48; Si37 8.33 5.61 12.41; Ge39 8.35 -0.14 12.52; Si40 11.02 2.76 12.63; Ge41 4.01 3.99 14.13; Si42 6.97 6.87 13.85; Ge44 6.62 1.11 13.67; Ge45 9.45 4.09 14.01; Si49 6.12 4.86 14.77; Si51 4.48 0.44 14.54; Ge52 7.82 3.69 16.10; Si53 10.21 6.22 14.62; F73 7.43 1.52 15.24; F74 7.40 5.53 16.62", "saddle 3": "Ge36 5.65 2.84 12.34; Si37 8.26 5.65 12.32; Ge39 8.40 -0.15 12.51; Si40 10.99 2.75 12.65; Ge41 4.31 3.96 14.07; Si42 7.05 6.95 13.88; Ge44 6.67 1.07 13.65; Ge45 9.30 4.19 13.95; Si49 6.58 4.79 14.69; Si51 4.91 0.49 15.17; Ge52 6.50 1.87 16.69; Si53 10.20 6.27 14.67; F73 7.78 1.77 15.10; F74 7.57 0.81 17.60", "the path's end": "Ge36 5.63 2.78 12.32; Si37 8.24 5.65 12.31; Ge39 8.39 -0.10 12.59; Si40 11.01 2.74 12.66; Ge41 4.40 3.98 14.05; Si42 7.13 7.10 13.86; Ge44 6.61 1.09 13.74; Ge45 9.31 4.22 13.96; Si49 6.68 4.92 14.43; Si51 4.88 0.39 15.23; Ge52 6.74 0.87 16.92; Si53 10.22 6.29 14.64; F73 7.50 1.92 15.26; F74 7.85 -0.47 16.46"}, "notes_on_the_results": {"doubts": ["Ge52–Ge45 parted between intermediate 3 and intermediate 4, where no saddle was located, so the saddles given are those of other parts of the step.", "By intermediate 3, Ge52–F73 parted too. The equation doesn't show that, and the energies include it.", "By the path's end, Ge44–F73 formed too. The equation doesn't show that, and the energies include it."]}, "run_times": ["search for the lowest product with the learned potential PET-MAD and D3(BJ), 2 runs (74 atoms): 114 to 140 s each on 16 vCPUs (AMD EPYC, Intel Xeon).", "r²SCAN+rVV10 relaxation in VASP, with the learned potential PET-MAD choosing the steps (72 atoms): 467 s on 16 vCPUs (AMD EPYC).", "r²SCAN+rVV10 single point in VASP, after a rough start in RPBE, 19 runs (71 to 74 atoms): 979 to 3,677 s each on 32 vCPUs (AMD EPYC, Intel Xeon).", "r²SCAN+rVV10 relaxation of a molecule in VASP, with the learned potential PET-MAD choosing the steps, 2 runs (2 to 3 atoms): 123 to 147 s each on 8 vCPUs (AMD EPYC).", "r²SCAN+rVV10 single point of a molecule in VASP, after a rough start in RPBE, 2 runs (2 to 3 atoms): 95 to 110 s each on 8 vCPUs (AMD EPYC).", "r²SCAN+rVV10 relaxation in VASP, with the learned potential PET-MAD choosing the steps, 8 runs (71 to 74 atoms): 331 to 1,159 s each on 32 vCPUs (AMD EPYC, Intel Xeon).", "relaxations with the learned potential PET-MAD and D3(BJ) (74 atoms): 81 s on 8 vCPUs (AMD EPYC).", "search for the step's paths with the learned potential PET-MAD and D3(BJ) (74 atoms): 1,770 s on 16 vCPUs (AMD EPYC).", "starts for a second search with the learned potential PET-MAD and D3(BJ) (74 atoms): 207 s on 8 vCPUs (AMD EPYC).", "searches for saddles and their ends with a learned potential, and not DFT (74 atoms): 108 s on one shared H100.", "single points on a second search's paths with the learned potential PET-MAD and D3(BJ) (74 atoms): 58 s on 4 vCPUs (Intel Xeon).", "r²SCAN+rVV10 search for saddles and their ends in VASP, with the learned potential PET-MAD choosing the steps (74 atoms): 38,173 s on 32 vCPUs (AMD EPYC).", "first guesses at the step's saddles with the learned potential PET-MAD and D3(BJ) (74 atoms): 172 s on 16 vCPUs (Intel Xeon).", "relaxations with a learned potential, and not DFT (71 atoms): 5 s on one shared H100.", "checks of the proposed structures with the learned potential PET-MAD and D3(BJ) (74 atoms): 41 s on 8 vCPUs (Intel Xeon).", "rev-vdW-DF2 single point in VASP, after a rough start in RPBE, 7 runs (71 to 74 atoms): 656 to 1,551 s each on 16 vCPUs (AMD EPYC, Intel Xeon).", "RPBE single point in VASP, after a rough start in RPBE, 7 runs (71 to 74 atoms): 381 to 1,495 s each on 16 vCPUs (AMD EPYC, Intel Xeon).", "HSE06-D3(BJ) single point in VASP, after a rough start in RPBE, 8 runs (71 to 74 atoms): 468 to 3,602 s each on 32 vCPUs (AMD EPYC, Intel Xeon).", "rev-vdW-DF2 single point of a molecule in VASP, after a rough start in RPBE (3 atoms): 61 s on 8 vCPUs (AMD EPYC).", "RPBE single point of a molecule in VASP, after a rough start in RPBE (3 atoms): 29 s on 8 vCPUs (AMD EPYC).", "HSE06-D3(BJ) single point of a molecule in VASP, after a rough start in RPBE (3 atoms): 44 s on 8 vCPUs (AMD EPYC).", "rev-vdW-DF2 single point in VASP, after a rough start in RPBE (74 atoms): 1,319 s on 32 vCPUs (AMD EPYC).", "RPBE single point in VASP, after a rough start in RPBE (74 atoms): 228 s on 32 vCPUs (Intel Xeon).", "r²SCAN+rVV10 force constants by finite differences in VASP, 7 runs (71 to 74 atoms): 7,840 to 10,474 s each on 32 vCPUs (AMD EPYC, Intel Xeon).", "r²SCAN+rVV10 force constants by finite differences in VASP (3 atoms): 569 s on 8 vCPUs (AMD EPYC)."]}